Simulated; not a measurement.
{"formula": "BiInS3", "space_group": "Pnma", "property": "point defect", "of": {"defect": "Sn on In's site"}, "method": {"name": "r²SCAN+rVV10 supercell at one k-point, searched from several starting structures in PBEsol, corrected for its size, and set against HSE06's band edges", "program": "VASP 6.6.1, with our DFT code for the band edges and the permittivity, and pydefect 0.10.1 for the correction", "known_error": "Twenty donors' levels were 0.15 eV from measured ones on average, but the seven deeper than 0.1 eV were 0.4 off and the worst 1.4; formation energies were 0.5 eV off for Schottky and Frenkel pairs, nearly all in halides, and a like calculation of neutral oxygen vacancies was 0.8 eV off."}, "notes": ["Charges from +1 to −1 were calculated, in a supercell of 60 atoms whose images lie 10.1 Å apart. There, at one mean-value k-point, away from Γ, VASP relaxed nine defect structures with PBEsol, and then, with r²SCAN+rVV10, the best at each charge that the defect held. A relaxation stops, often at its first step in the second functional, once it is predicted to gain under 4 meV more in the first or 8 meV in the second, and that gain is counted. One that runs out of steps may have up to 50 meV left. The size correction (after Kumagai and Oba) uses a static permittivity of 18 to 35 by axis.", "Only the nearest neighbours are listed, so longer bonds may be left out.", "The remaining notes are on the crystal's structure and ground state.", "Without spin–orbit coupling, the gap in r²SCAN+rVV10 of a compound of Pb, Bi or Po can be far wider than the real one, as it is in PbTe and Bi₂Te₃.", "With spin–orbit coupling a gap in r²SCAN+rVV10 is usually too narrow, so it needn't be nearer the real one than the gap without."], "caution": "Some of these results are doubtful; see the notes after them.", "values": {"host_band_gap_eV": 2.17, "stable_charges": null, "transition_levels": [{"charges": "+1/0", "above_valence_band_eV": null, "below_conduction_band_eV": null}, {"charges": "0/-1", "above_valence_band_eV": null, "below_conduction_band_eV": null}], "formation_energy_with_fermi_level_at_valence_band_top_eV": {"+1": -1.44, "0": null, "-1": 2.5}, "formation_energy_with_fermi_level_in_mid_gap_eV": null, "growth_for_these_energies": {"favours_the_defect": "most", "chemical_potentials_from_elements_at_0_K_eV": {"Sn": -0.52, "In": -1.19}, "in_equilibrium_with": ["solid Bi₂S₃ from the Materials Project", "solid Sn₂S₃ from the Materials Project"]}, "unpaired_electrons": {"+1": 0, "0": 1, "-1": 0}}, "structure": {"cell": {"a": 9.333, "b": 3.903, "c": 13.11}, "sites": [["Bi", "4c", 0.0166, 0.25, 0.155], ["In", "4c", 0.1571, 0.25, 0.5428], ["S", "4c", 0.1605, 0.25, 0.9776], ["S", "4c", 0.3053, 0.25, 0.7095], ["S", "4c", 0.4965, 0.25, 0.1153]], "relaxed_in": "r²SCAN+rVV10", "starting_structure": "a calculated one from the Alexandria database"}, "ground_state": {"method": "r²SCAN+rVV10", "program": "our DFT code", "energy_above_hull_meV_per_atom": 0, "magnetic_order": "none"}, "notes_on_the_results": {"notes": ["Aligned by the mean electrostatic potential, HSE06's valence-band top lies 0.31 eV below r²SCAN+rVV10's, and its conduction-band bottom 0.15 eV above r²SCAN+rVV10's, whose gap is 1.72 eV with the supercell's settings. These values leave out spin–orbit coupling, which narrows the ground state's gap by 0.32 eV. Unless it is said below, a deep level stays put while those edges move, so its depth changes by that edge's shift.", "The charges' crossing (+1/−1) lies 1.97 eV above the valence-band top.", "At a charge of +1, it has 6 S at 2.50 to 2.67 Å, where In had 6 S at 2.56 to 2.73 Å. At a charge of −1, it has 6 S at 2.70 to 2.90 Å, where In had 6 S at 2.56 to 2.73 Å. At a charge of 0 the defect has the localised electron. 33% of its orbital is on one Sn, with 43% in all on six S nearby. The Sn's 6 bonds to S, of 2.50 to 2.67 Å, lengthen by between 0.06 and 0.15 Å.", "The following capture's numbers are only for information, and aren't settled, since the energy of one of its two charges isn't. At a charge of 0 the defect can capture a hole from the valence-band top, which frees 1.91 eV. The atoms then move, by 2.5 amu^½ Å in mass-weighted distance, and give 0.46 eV to phonons, so the emission peaks at 1.45 eV. Of that relaxation, 0.13 eV is the correction for the cell's size, mostly for the ions' polarisation beyond it. The motion and its forces are only those within the cell. By the forces that set off that motion, the phonons' mean energy is 30 meV, and so the Huang–Rhys factor is 16. That makes the band 0.27 eV wide at half its height in the cold, and 0.38 eV at 300 K. The two states' parabolas cross 1.1 eV up, which is the classical barrier to capture without light. Any error in HSE06's gap passes into these energies.", "At a charge of 0 the electron is loosely trapped. In our tests such ones came out up to 1.1 eV deeper than in HSE06, so that charge's energy and levels aren't settled. That charge may be the lowest in mid-gap, so the energy there isn't settled.", "These numbers aren't settled, and are only for information. The charges that came out stable are +1, 0 and −1. With the Fermi level at the valence-band top, the formation energy came out at 0.47 eV at a charge of 0. A localised carrier's energy is from an orbital of the distorted cell without it, and moves with its band edge from r²SCAN to HSE06. Counted from the valence-band top, the runs put the level (+1/0) at 1.91 eV and the level (0/−1) at 2.03 eV. In mid-gap the formation energy came out at −0.35 eV.", "With the Fermi level less than 1.44 eV above the valence-band top its energy is below zero, so it would form until it had pushed the Fermi level back.", "The remaining notes are on the crystal's structure and ground state.", "Learned potentials relaxed some other structures of this formula and put them higher, and DFT didn't calculate them, so one may still be lower."]}, "run_times": {"this_property": ["Our DFT code, r²SCAN single point, 2 runs (20 atoms): 10 s (20 k-points) and 20 s (84 k-points) on 4 vCPUs (AMD EPYC).", "Our DFT code, r²SCAN single point with band energies, 2 runs (20 atoms, 20 k-points): 10 s (bands at 32 k-points) and 13 s (bands at 67 k-points) on 16 vCPUs (AMD EPYC).", "Our DFT code, r²SCAN single point with band energies, 3 runs (20 atoms): from 15 s (20 k-points, bands at 10 k-points) to 16 s (20 k-points, bands at 17 k-points) on 4 vCPUs (AMD EPYC), summing to 46 s.", "Our DFT code, HSE06 single point with band energies (20 atoms, 24 k-points, bands at 3 k-points): 90 s on 32 vCPUs (AMD EPYC).", "Our DFT code, r²SCAN DFPT Γ-point phonons, permittivity and Born charges with their ground state (20 atoms, 36 k-points, further k-points of its own for the field's response): 70 s on 16 vCPUs (AMD EPYC).", "pydefect, finite-size charge corrections, 15 runs: 2 to 4 s each on 4 vCPUs (AMD EPYC), summing to 40 s.", "Its runs, timed or not, include those on the perfect crystal, and any on an element, but not those behind its hull of competing phases."]}}